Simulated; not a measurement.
{"formula": "Cs2TaSBr5", "space_group": "I4mm", "property": "refractive index and optical absorption", "method": {"name": "r²SCAN+rVV10 by independent particles, moved to HSE06's gap, without excitons, local fields, phonons or spin–orbit coupling", "program": "dft", "known_error": "In our tests on 54 crystals with direct gaps over 1.2 eV, it missed the refractive index measured below the gap by 3% on average, while Abbe numbers were about a quarter too high, and absorption near the edge was often only half the measured."}, "notes": ["The onsets share the error of HSE06's gap. We have no test on such crystals, and in our tests on other compounds of early transition metals HSE06 was usually wider than the measured gap, mostly an edge of absorption, by 0.4 to 1.0 eV.", "The remaining notes are on the crystal's structure and ground state.", "The gap of a halide in r²SCAN+rVV10 is typically 25 to 35% too narrow, by our tests."], "caution": "Some of these results are doubtful; see the notes after them.", "values": {"refractive_index_at_long_wavelengths": 2.01, "electronic_permittivity": 4.04, "refractive_index_at_589_nm": 2.11, "refractive_index_at_589_nm_by_polarisation": {"across c": 2.07, "along c": 2.17}, "birefringence_at_long_wavelengths": 0.083, "birefringence_at_589_nm": 0.1, "abbe_number": 13, "onset_of_direct_absorption_at_1_per_μm_eV": 3.3, "onset_above_band_gap_eV": 0.48, "onset_of_direct_absorption_at_10_per_μm_eV": 3.82, "direct_absorption_at_589_nm_per_μm": 0, "efficiency_of_an_ideal_solar_cell_0.5_μm_thick_by_direct_absorption_percent": 2.4}, "structure": {"cell": {"a": 7.419, "c": 10.867}, "sites": [["Cs", "4b", 0, 0.5, 0], ["Ta", "2a", 0, 0, 0.2256], ["S", "2a", 0, 0, 0.0237], ["Br", "2a", 0, 0, 0.4817], ["Br", "8c", 0.243, 0.243, 0.2513]], "relaxed_in": "r²SCAN+rVV10", "starting_structure": "a guess, made by putting other elements into another crystal's structure, and relaxing or resizing it with learned potentials"}, "ground_state": {"method": "r²SCAN+rVV10", "program": "dft", "energy_above_hull_meV_per_atom": 0, "magnetic_order": "none"}, "notes_on_the_results": {"notes": ["Every transition is moved up by 0.76 eV, which makes the least direct gap 2.87 eV, as in HSE06. The band gap in HSE06 is 2.82 eV, and without phonons nothing is absorbed between the two.", "The transition across r²SCAN+rVV10's least direct gap, at Γ, is weak: its Kane energy 2|p|²/m is 0.02 eV, as a mean over polarisations (0.03 across c and 0.00 along c). That is summed over the 2 transitions within about 0.03 eV of the lowest. The first transition at that point whose mean Kane energy is 1 eV or more lies 1.02 eV higher.", "Direct absorption that is under 1 per μm, but can still matter in a thick piece, begins at the least direct gap of 2.87 eV.", "Some polarisation reaches 1 per μm at 3.27 eV, and at 3.55 eV all of them do, a spread of 0.28 eV. By axis, it is first reached at 3.27 eV across c and 3.55 eV along c.", "Up to 10 eV, the mean ε₂, smoothed by 0.1 eV, has peaks of 6.2 at 4.2 eV, 3.3 at 6.4 eV and 4.9 at 8.5 eV.", "Sunlight (AM1.5G) offers 3.0 mA/cm² above the band gap of 2.82 eV, of which a film 500 nm thick on a mirror, with no reflection at its front, absorbs 1.1 by direct transitions. With only the radiative loss of a perfect absorber with that gap, a film's efficiency would be 2.4%.", "Spin–orbit coupling, which is left out, narrows the least direct gap by 0.09 eV, and may move the onsets by as much."]}, "run_times": {"this_property": ["HSE06 single point with band energies (9 atoms, 3×3×3 k-mesh, bands at 5 k-points): 20 s on 16 vCPUs (Intel Xeon).", "r²SCAN+rVV10 single point with independent-particle optics (9 atoms, 75 k-points, 93 bands, k·p interpolation between the k-points): 49 s on 4 vCPUs (Intel Xeon).", "r²SCAN+rVV10 single point with independent-particle optics (9 atoms, 75 k-points, 1 k-point for the optics, 24 empty bands): 31 s on 4 vCPUs (Intel Xeon).", "Together these used 11 vCPU-minutes."]}}